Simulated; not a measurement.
{"formula": "BaSr2Te3", "space_group": "Immm", "property": "spin–orbit splittings at the band edges", "method": {"name": "r²SCAN with spin–orbit coupling", "program": "dft", "known_error": "In our tests on 11 semiconductors with no atom heavier than tellurium, r²SCAN's split-off energies were typically 5% under the measured ones (in Carrier and Wei, arXiv:cond-mat/0403409), while its gaps are usually too narrow, and its spin splittings have had only one test against measurement (Sakano et al., arXiv:1205.3005)."}, "notes": ["The bands, and so the gap, were made self-consistent with spin–orbit coupling, with no atom moved.", "The crystal has an inversion, which with time reversal keeps every level twofold, so no band's spins are split.", "Coordinates of k are in the reciprocal axes of the conventional cell.", "The remaining notes are on the crystal's structure and ground state.", "The gap in r²SCAN+rVV10 is typically 20 to 30% too narrow, by our tests.", "With spin–orbit coupling a gap in r²SCAN+rVV10 is usually too narrow, so it needn't be nearer the real one than the gap without."], "caution": "The crystal's structure or ground state is in some doubt; see the notes after the results.", "structure": {"cell": {"a": 4.791, "b": 6.804, "c": 14.397}, "sites": [["Ba", "2a", 0, 0, 0], ["Sr", "4i", 0, 0, 0.3342], ["Te", "2d", 0.5, 0, 0.5], ["Te", "4j", 0.5, 0, 0.1739]], "relaxed_in": "r²SCAN+rVV10", "starting_structure": "a calculated one from the Alexandria database"}, "values": {"r²SCAN_gap_without_the_coupling_eV": 2.04, "r²SCAN_gap_with_the_coupling_eV": 1.78, "valence_top_at": "Γ", "conduction_bottom_at": "zone-boundary point k = (0, 0, 1)", "valence_split_off_energy_eV": 0.84, "valence_spin_splitting_meV": 0, "valence_spin_splitting_coefficient_α_eV_Å": 0, "conduction_spin_splitting_meV": 0, "conduction_spin_splitting_coefficient_α_eV_Å": 0}, "ground_state": {"method": "r²SCAN+rVV10", "program": "dft", "energy_above_hull_meV_per_atom": 12, "magnetic_order": "none"}, "notes_on_the_results": {"notes": ["Without the coupling, the valence edge at Γ has three levels within 11 meV. With it, the second pair of levels there lies 7.1 meV lower than the first, and the third 840 meV lower. That fits one threefold level which the crystal field has split, with a split-off energy of 836 meV, though the levels' orbitals weren't examined.", "Without the coupling, the conduction edge isn't a threefold level that lies clear of the other bands, so it gets no split-off energy.", "The remaining notes are on the crystal's structure and ground state.", "Another structure of this formula, one from OQMD in space group P-3m1, lies 6 meV per atom below the crystal."]}, "run_times": {"this_property": ["r²SCAN single point, 2 runs (6 atoms): 7 s (48 k-points) and 8 s (160 k-points) on 4 vCPUs (AMD EPYC).", "r²SCAN single point with band energies, 5 runs (6 atoms, 48 k-points): from 7 s (bands at 10 k-points) to 12 s (bands at 62 k-points) on 4 vCPUs (AMD EPYC), summing to 42 s.", "r²SCAN+SOC single point with band energies (6 atoms, 48 k-points, with a search for the band edges over many further k-points): 11 s on 16 vCPUs (AMD EPYC).", "Together these used 6.7 vCPU-minutes."]}}